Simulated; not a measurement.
{"formula": "HfPd5Au6", "space_group": "Immm", "property": "relaxed structure and formation energy", "method": {"name": "r²SCAN", "program": "our DFT code", "known_error": "On alloys and other crystals with few anions or none in our tests, it missed measured formation enthalpies by 0.05 eV per atom and volumes by 1.5% on average. Its competing phases and elements may have used any of our builds. Put on one zero, their energies agreed within 0.13 meV per atom in nine of ten, but about one magnetic run in fifty ended in another state."}, "notes": ["A learned potential took the relaxation's first steps, and DFT finished it. No distortion of lower symmetry was looked for, except any that an order of spins or orbitals brings, so the crystal may be unstable against one.", "The values with spin–orbit coupling rest on a further run, with no atom moved. All the others leave it out. In our tests on six compounds, our DFT code and VASP differed by 0.01 eV per atom on average in the coupling's effect on the formation energy.", "The hull is built from a list of measured and predicted phases of these elements, in the same method. Most of those were relaxed by a learned potential and then loosely by DFT, which in a few left the potential's cell as it was.", "In our tests the cohesive energies of 22 transition metals missed by 0.4 eV per atom on average, and a compound carries its elements' errors in proportion.", "The states at the Fermi level are averaged over about 0.1 eV.", "A label such as Pd1 counts that element's sites, in the structure's order.", "The formation energy is relative to hcp Hf, fcc Pd (ferromagnetic in r²SCAN, unlike the real metal; the moments lower that metal by about 10 meV per Pd atom) and fcc Au.", "Our list of phases has no other structure of this formula, so none was compared."], "values": {"formation_energy_eV_per_atom": -0.315, "energy_above_hull_meV_per_atom": 57, "cohesive_energy_eV_per_atom": 4.27, "band_gap_eV": 0.0, "states_at_fermi_level_per_eV_per_atom": 0.38, "unenhanced_sommerfeld_coefficient_mJ_per_K2_per_mol_of_atoms": 0.9, "density_g_per_cm3": 15.87, "volume_Å3_per_atom": 16.5, "magnetic_order": "none", "formation_energy_with_spin_orbit_eV_per_atom": -0.329, "band_gap_with_spin_orbit_eV": 0.0, "states_at_fermi_level_with_spin_orbit_per_eV_per_atom": 0.39, "dimensions_of_bonding": 3, "is_polar": false, "nearest_neighbours_Å": {"Hf–Pd": 2.79, "Pd–Au": 2.8}, "neighbours": {"Hf": "4 Pd at 2.79 Å and 8 Au (4 at 2.88 and 4 at 2.89 Å) [cuboctahedron]", "Pd1": "8 Au (4 at 2.80 and 4 at 2.85 Å) and 4 Pd at 2.88 Å [cuboctahedron]", "Pd2": "8 Au (6 at 2.83 and 2 at 2.85 Å) and 4 Pd (2 at 2.88 and 2 at 2.93 Å) [cuboctahedron]", "Pd3": "2 Hf at 2.79 Å, 8 Au (2 at 2.83, 4 at 2.86 and 2 at 2.92 Å) and 2 Pd at 2.93 Å [cuboctahedron]", "Au1": "6 Pd (2 at 2.80 and 4 at 2.83 Å), 4 Au at 2.88 Å and 2 Hf at 2.89 Å [cuboctahedron]", "Au2": "7 Pd at 2.83 to 2.92 Å, 4 Au (2 at 2.86 and 2 at 2.88 Å) and 1 Hf at 2.88 Å [cuboctahedron]"}, "lowest_mixture_of_other_formulas": [{"formula": "HfPd4Au3", "space_group": "P4/mmm", "share_of_atoms": 0.667, "formation_energy_eV_per_atom": -0.512, "structure_is_by_analogy": true}, {"formula": "PdAu3", "space_group": "I4/mmm", "share_of_atoms": 0.333, "formation_energy_eV_per_atom": -0.092, "structure_is_from": "the Materials Project"}], "energy_above_that_mixture_meV_per_atom": 57}, "structure": {"cell": {"a": 4.042, "b": 8.015, "c": 12.223}, "sites": [["Hf", "2a", 0, 0, 0], ["Pd", "2d", 0.5, 0, 0.5], ["Pd", "4i", 0, 0, 0.3317], ["Pd", "4j", 0.5, 0, 0.1576], ["Au", "4h", 0, 0.242, 0.5], ["Au", "8l", 0, 0.2522, 0.1674]], "relaxed_in": "r²SCAN", "before_relaxation": {"source": "a calculated one from the Alexandria database", "space_group": "Immm", "cell": {"a": 4.069, "b": 8.125, "c": 12.306}, "sites": [["Hf", "2a", 0, 0, 0], ["Pd", "2d", 0.5, 0, 0.5], ["Pd", "4i", 0, 0, 0.3318], ["Pd", "4j", 0.5, 0, 0.1573], ["Au", "4h", 0, 0.2429, 0.5], ["Au", "8l", 0, 0.2518, 0.1673]]}}, "notes_on_the_results": {"notes": ["No lower state came from starting with parallel or opposed spins."]}, "run_times": {"relaxation_and_ground_state": ["The learned potential PET-MAD, first guess at the structure, which DFT may not use (12 atoms): 10 s on 4 vCPUs (AMD EPYC).", "Our DFT code, r²SCAN single point, 7 runs (12 atoms): from 16 s (144 k-points, light settings) to 41 s (432 k-points) on 4 vCPUs (Intel Xeon), summing to 3.5 min.", "Our DFT code, r²SCAN single point, 4 runs (24 atoms, 72 k-points, spin-polarised, light settings): 21 to 47 s each on 16 vCPUs (Intel Xeon), summing to 2.0 min.", "Our DFT code, r²SCAN relaxation (12 atoms, 189 k-points, 6 steps): 11 s on 16 vCPUs (AMD EPYC).", "Our DFT code, r²SCAN single point with band energies (12 atoms, 288 k-points, bands at 193 k-points): 38 s on 16 vCPUs (Intel Xeon).", "Our DFT code, r²SCAN single point with density of states (12 atoms, 128 k-points, 1,024-point k-mesh for the density of states): 15 s on 16 vCPUs (Intel Xeon).", "Our DFT code, r²SCAN+SOC single point with density of states (12 atoms, 128 k-points, 1,024-point k-mesh for the density of states): 42 s on 16 vCPUs (AMD EPYC).", "Together these used 76 vCPU-minutes."]}}